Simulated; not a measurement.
{"formula": "C16H20CuN14", "space_group": "P-1", "property": "relaxed structure and formation energy", "method": {"name": "r²SCAN+rVV10", "program": "dft", "known_error": "On molecular and organic crystals with hydrogen in our tests, none with a Hubbard U, it put 14 formation energies 0.1 eV per atom below their measured enthalpies, and made volumes 5% too small, on average. Its competing phases and elements may have used any of our builds. Put on one zero, their energies agreed within 0.13 meV per atom in nine of ten, but about one magnetic run in fifty ended in another state."}, "notes": ["The hull is built from a list of measured and predicted phases of these elements, in the same method. Most of those were relaxed by a learned potential and then loosely by DFT, which in a few left the potential's cell as it was.", "In our tests the cohesive energies of 22 transition metals missed by 0.4 eV per atom on average, and a compound carries its elements' errors in proportion.", "The formation energy leaves out zero-point energy, which matters with so much hydrogen, and in our tests those of compounds rich in N–H bonds lay 0.06 to 0.19 eV per atom below their measured enthalpies.", "The cohesive energy is relative to free atoms, and not to free molecules.", "An organic compound can lie far above the hull and still keep, since its bonds change only over high barriers.", "The groups are judged by their atoms' distances, and leave out bonds to metals.", "A label such as C1 counts that element's sites, in the structure's order.", "The formation energy is relative to fcc Cu, graphite, N₂ molecules and H₂ molecules.", "Our list of phases has no other structure of this formula, so none was compared.", "Without a U, the gap in r²SCAN+rVV10 of a compound with moments on an open d shell can be several times too narrow.", "r²SCAN+rVV10 can choose the wrong magnetic order, or give one to a crystal that really has none."], "caution": "Some of these results are doubtful; see the notes after them.", "structure": {"cell": {"a": 6.364, "b": 8.331, "c": 9.157, "alpha": 68.68, "beta": 80.16, "gamma": 83.18}, "sites": [["Cu", "1a", 0, 0, 0], ["C", "2i", 0.0378, 0.1808, 0.6776], ["C", "2i", 0.1437, 0.9266, 0.2879], ["C", "2i", 0.1545, 0.6976, 0.8315], ["C", "2i", 0.2514, 0.5915, 0.0847], ["C", "2i", 0.2987, 0.3693, 0.5633], ["C", "2i", 0.2982, 0.2868, 0.7446], ["C", "2i", 0.3724, 0.1224, 0.1308], ["C", "2i", 0.413, 0.0723, 0.305], ["N", "2i", 0.1082, 0.3016, 0.5416], ["N", "2i", 0.1391, 0.1558, 0.797], ["N", "2i", 0.1375, 0.7148, 0.7009], ["N", "2i", 0.1542, 0.7003, 0.9709], ["N", "2i", 0.2022, 0.0131, 0.1389], ["N", "2i", 0.2489, 0.9493, 0.3916], ["N", "2i", 0.3286, 0.5063, 0.1974], ["H", "2i", 0.0584, 0.3233, 0.4356], ["H", "2i", 0.2278, 0.8763, 0.5101], ["H", "2i", 0.2486, 0.3818, 0.8023], ["H", "2i", 0.2837, 0.5097, 0.5225], ["H", "2i", 0.319, 0.2586, 0.082], ["H", "2i", 0.3917, 0.1847, 0.3415], ["H", "2i", 0.4404, 0.3305, 0.495], ["H", "2i", 0.4544, 0.2297, 0.7769], ["H", "2i", 0.4272, 0.9889, 0.6768], ["H", "2i", 0.5154, 0.0995, 0.0545]], "relaxed_in": "r²SCAN+rVV10", "before_relaxation": {"source": "a measured one from the Crystallography Open Database", "space_group": "P-1", "cell": {"a": 6.587, "b": 8.451, "c": 9.283, "alpha": 67.98, "beta": 81.21, "gamma": 84.9}, "sites": [["Cu", "1a", 0, 0, 0], ["C", "2i", 0.038, 0.1818, 0.6778], ["C", "2i", 0.142, 0.9267, 0.286], ["C", "2i", 0.1534, 0.7069, 0.8326], ["C", "2i", 0.2382, 0.5997, 0.0846], ["C", "2i", 0.2923, 0.371, 0.5599], ["C", "2i", 0.2938, 0.2911, 0.7394], ["C", "2i", 0.3663, 0.1227, 0.1309], ["C", "2i", 0.408, 0.0704, 0.3029], ["N", "2i", 0.1069, 0.2993, 0.5413], ["N", "2i", 0.1352, 0.16, 0.7957], ["N", "2i", 0.1425, 0.7182, 0.7062], ["N", "2i", 0.1576, 0.7193, 0.9682], ["N", "2i", 0.1956, 0.0145, 0.1395], ["N", "2i", 0.2491, 0.9455, 0.3886], ["N", "2i", 0.307, 0.5108, 0.1944], ["H", "2i", 0.067, 0.316, 0.464], ["H", "2i", 0.233, 0.893, 0.477], ["H", "2i", 0.259, 0.3786, 0.7872], ["H", "2i", 0.281, 0.4972, 0.5225], ["H", "2i", 0.3256, 0.2454, 0.0867], ["H", "2i", 0.3917, 0.1696, 0.3364], ["H", "2i", 0.4171, 0.336, 0.5034], ["H", "2i", 0.4305, 0.2384, 0.7651], ["H", "2i", 0.4524, 0.9819, 0.6826], ["H", "2i", 0.49, 0.1005, 0.0649]]}}, "values": {"formation_energy_eV_per_atom": 0.011, "energy_above_hull_meV_per_atom": 221, "cohesive_energy_eV_per_atom": 4.72, "band_gap_eV": 1.82, "gap_is_direct": false, "least_direct_gap_eV": 2.01, "density_g_per_cm3": 1.76, "volume_Å3_per_atom": 8.72, "magnetic_order": "ferromagnetic", "kind_of_order_is_decided_in_this_method": false, "net_moment_μB_per_formula_unit": 1.0, "covalent_groups_of_non_metals_per_formula_unit": {"C6H10N4": 2, "C2N3": 2}, "dimensions_of_bonding": 0, "is_polar": false, "nearest_neighbours_Å": {"N–H": 1.02, "C–H": 1.09, "C–N": 1.17, "Cu–N": 1.97}, "neighbours": {"Cu": "6 N (2 at 1.97, 2 at 1.99 and 2 at 2.66 Å) [CuN₄ square, angles 82 to 98°]", "C1 and C2": "2 N at 1.30 to 1.33 Å (117° apart) and 1 C at 1.47 Å", "C3 and C4": "2 N at 1.17 to 1.30 Å (171 to 172° apart)", "C5, C6, C7 and C8": "2 H at 1.09 Å (107 to 109° apart), 1 N at 1.47 Å and 1 C at 1.55 Å (N–C–C 102 to 105°)", "N1 and N6": "1 H at 1.02 to 1.03 Å and 2 C at 1.33 to 1.47 Å (C–N–C 108 to 109°)", "N2 and N5": "2 C (1 at 1.30 and 1 at 1.47 Å) (107° apart) and 1 Cu at 1.97 to 1.99 Å", "N3 and N7": "1 C at 1.17 Å", "N4": "2 C at 1.28 and 1.30 Å (128° apart) and 1 Cu at 2.66 Å", "H1": "1 N at 1.02 Å, facing 1 N at 2.03 Å (N–H···N 153°)", "H2": "1 N at 1.03 Å, facing 1 N at 1.82 Å (N–H···N 163°)", "H3, H4, H5, H6, H7, H8, H9 and H10": "1 C at 1.09 Å"}, "shortest_distances_of_other_pairs_Å": {"Cu–C": 2.77}, "lowest_mixture_of_other_formulas": [{"formula": "C3H6N6", "space_group": "P2_1/c", "share_of_atoms": 0.539, "formation_energy_eV_per_atom": -0.23}, {"formula": "NH3", "space_group": "P2_13", "share_of_atoms": 0.235, "formation_energy_eV_per_atom": -0.365, "structure_is_from": "the Materials Project"}, {"formula": "C", "share_of_atoms": 0.206}, {"formula": "Cu", "share_of_atoms": 0.02}], "energy_above_that_mixture_meV_per_atom": 221}, "measured": ["Measured at 150 K: a = 6.587 Å, b = 8.451 Å, c = 9.283 Å, α = 67.98°, β = 81.21° and γ = 84.90° (Mohamadou et al., New Journal of Chemistry, 2003; COD 7050524). The relaxed volume is 6.0% smaller. In the measured cell, the relaxed fractional coordinates put every atom but H within 0.16 Å of its measured place, and every H within 0.29 Å. A measured place of H is often rough, above all where it was found with X-rays, which hardly see H and put it too near the atom that it is bonded to."], "notes_on_the_results": {"notes": ["DFT reaches this structure both by itself and after a learned potential has taken the relaxation's first steps. No distortion of lower symmetry was looked for, except any that an order of spins or orbitals brings, so the crystal may be unstable against one.", "The lowest orders that were compared lie within 1 meV per magnetic atom of each other, so in this method the crystal would order only below about 10 K, if at all, unless other pairs of spins couple more strongly.", "Its volume ends 6% smaller than in the measured structure from which it began. The calculation leaves out thermal and zero-point expansion.", "The strongest bonds, judged by their lengths, form separate CuC₁₂N₈H₂₀ and C₂N₃ groups, and the shortest contact between those is N–H at 1.82 Å. Between atoms other than H it is Cu–N at 2.66 Å.", "The magnetic order is undecided, since the lowest states are too close to rank with confidence.", "The gap depends on the order: in r²SCAN+rVV10 and on the same k-points, another state, with opposed spins and no net moment, has a gap that is 0.06 eV wider.", "The band gap runs from the top of the valence bands at the zone-boundary point k = (0, 0, 0.5) in the majority spin to the bottom of the conduction bands at the zone-boundary point k = (0.5, 0.5, 0.5) in the other. The least direct gap within one spin lies at the zone-boundary point k = (0, 0.5, 0.5). Here k is in the reciprocal axes of the conventional cell."]}, "run_times": {"relaxation_and_ground_state": ["The learned potential PET-MAD, first guess at the structure, which DFT may not use (51 atoms): 43 s on 4 vCPUs (AMD EPYC).", "r²SCAN+rVV10 single point, 17 runs: from 9 s (51 atoms, 18 k-points, spin-polarised, light settings) to 19 s (102 atoms, 9 k-points, spin-polarised, light settings) on 16 vCPUs, summing to 3.5 min.", "r²SCAN+rVV10 relaxation, 5 runs (spin-polarised): from 15 s (51 atoms, 24 k-points, 2 steps) to 1.7 min (51 atoms, 24 k-points, 16 steps) on 16 vCPUs (AMD EPYC), summing to 4.2 min.", "r²SCAN+rVV10 single point with band energies, 3 runs (51 atoms, 96 k-points, spin-polarised): from 38 s (bands at 15 k-points) to 59 s (bands at 60 k-points) on 16 vCPUs (AMD EPYC), summing to 2.6 min.", "Together these used 2.8 vCPU-hours."]}}